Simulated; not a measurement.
{"formula": "Co4InS8", "space_group": "F-43m", "property": "relaxed structure and formation energy", "method": {"name": "r²SCAN", "program": "dft", "known_error": "On compounds other than oxides and halides in our tests, it missed measured formation enthalpies by 0.06 eV per atom and volumes by 1.6% on average. Its competing phases and elements may have used any of our builds. Put on one zero, their energies agreed within 0.13 meV per atom in nine of ten, but about one magnetic run in fifty ended in another state."}, "notes": ["A learned potential took the relaxation's first steps, and DFT finished it. No distortion of lower symmetry was looked for, except any that an order of spins or orbitals brings, so the crystal may be unstable against one.", "The hull is built from a list of measured and predicted phases of these elements, in the same method. Most of those were relaxed by a learned potential and then loosely by DFT, which in a few left the potential's cell as it was.", "In our tests the cohesive energies of 22 transition metals missed by 0.4 eV per atom on average, and a compound carries its elements' errors in proportion.", "The states at the Fermi level are averaged over about 0.1 eV.", "A label such as S1 counts that element's sites, in the structure's order.", "Our list of phases has no other structure of this formula, so none was compared."], "caution": "Some of these results are doubtful; see the notes after them.", "values": {"formation_energy_eV_per_atom": -0.474, "energy_above_hull_meV_per_atom": 78, "cohesive_energy_eV_per_atom": 3.93, "band_gap_eV": 0.0, "states_at_fermi_level_per_eV_per_atom": 0.84, "unenhanced_sommerfeld_coefficient_mJ_per_K2_per_mol_of_atoms": 1.98, "density_g_per_cm3": 4.4, "volume_Å3_per_atom": 17.63, "magnetic_order": "ferromagnetic", "kind_of_order_is_decided_in_this_method": false, "net_moment_μB_per_formula_unit": 0.95, "dimensions_of_bonding": 3, "is_polar": false, "nearest_neighbours_Å": {"Co–S": 2.23, "In–S": 2.42}, "neighbours": {"Co": "6 S (3 at 2.23 and 3 at 2.31 Å) [CoS₆ octahedron, angles 79 to 99°]", "In": "4 S at 2.42 Å [InS₄ tetrahedron]", "S1": "3 Co at 2.31 Å and 1 In at 2.42 Å", "S2": "3 Co at 2.23 Å"}, "shortest_distances_of_other_pairs_Å": {"Co–Co": 3.32}, "lowest_mixture_of_other_formulas": [{"formula": "CoS2", "space_group": "Pa-3", "share_of_atoms": 0.404, "formation_energy_eV_per_atom": -0.46, "structure_is_from": "the Materials Project"}, {"formula": "Co3S4", "space_group": "Fd-3m", "share_of_atoms": 0.404, "formation_energy_eV_per_atom": -0.541, "structure_is_from": "the Materials Project"}, {"formula": "In2S3", "space_group": "I4_1/amd", "share_of_atoms": 0.192, "formation_energy_eV_per_atom": -0.767, "structure_is_from": "the Materials Project"}], "energy_above_that_mixture_meV_per_atom": 78}, "structure": {"cell": {"a": 9.714}, "sites": [["Co", "16e", 0.3791, 0.3791, 0.3791], ["In", "4a", 0, 0, 0], ["S", "16e", 0.1437, 0.1437, 0.1437], ["S", "16e", 0.6083, 0.6083, 0.6083]], "relaxed_in": "r²SCAN", "before_relaxation": {"source": "a calculated one from the Alexandria database", "space_group": "F-43m", "cell": {"a": 9.786}, "sites": [["Co", "16e", 0.3793, 0.3793, 0.3793], ["In", "4a", 0, 0, 0], ["S", "16e", 0.1446, 0.1446, 0.1446], ["S", "16e", 0.6063, 0.6063, 0.6063]]}}, "notes_on_the_results": {"notes": ["Through its 6 S, Co shares edges with 6 Co, and corners with 3 In. Through its 4 S, In shares corners with 12 Co.", "The formation energy is relative to ferromagnetic fcc Co (lower in r²SCAN than its usual form), tetragonal In and orthorhombic S₈.", "The magnetic order is undecided, since the lowest states are too close to rank with confidence. DFT often gives a metal weak moments that the real one lacks, so this one's may not be real.", "Its Fermi level lies less than 0.1 eV below a gap of about 0.8 eV, with 1 hole between them for every 13 atoms."]}, "run_times": {"relaxation_and_ground_state": ["The learned potential PET-OMat, first guess at the structure, which DFT may not use (13 atoms): 9 s on 4 vCPUs (AMD EPYC).", "r²SCAN single point, 6 runs (13 atoms): from 12 s (4×4×4 k-mesh, spin-polarised) to 26 s (7×7×7 k-mesh, spin-polarised) on 4 vCPUs (AMD EPYC), summing to 1.8 min.", "r²SCAN single point, 8 runs (spin-polarised, light settings): from 17 s (13 atoms, 6×6×6 k-mesh) to 33 s (26 atoms, 108 k-points) on 16 vCPUs (AMD EPYC), summing to 3.0 min.", "r²SCAN relaxation (13 atoms, 6×6×6 k-mesh, spin-polarised, 6 steps): 18 s on 16 vCPUs (AMD EPYC).", "r²SCAN single point with band energies, 2 runs (13 atoms, 7×7×7 k-mesh, spin-polarised): 13 s (bands at 13 k-points) and 18 s (bands at 45 k-points) on 16 vCPUs (AMD EPYC).", "Together these used 69 vCPU-minutes."]}}